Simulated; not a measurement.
{"title": "On YF₃(010) with one added YF₃ unit, one Y atom takes 2 Cl in exchange for the surface's halide", "sort": "ligand exchange", "process": "A model of a step in thermal atomic layer etching. Materials and reagents are varied systematically, so this pair needn't be a known or workable etch.", "surface": "YF₃(010) with one added YF₃ unit. The reacting atom is the added Y. It starts with 6 F as neighbours, of which 1 F is terminal.", "notation": "Each energy is that of its equation's right side less the left, so it's negative where energy is released. What isn't in square brackets is a gas.", "series": [{"series": "On fluorides and fluorinated surfaces, a metal atom takes 2 Cl in exchange for the surface's halide", "what_changes": "the surface", "here": "YF₃(010) with one added YF₃ unit"}, {"series": "On YF₃(010) with one added YF₃ unit, one Y atom takes 2 of an anionic ligand in exchange for the surface's halide", "what_changes": "the ligand", "here": "Cl"}, {"series": "On YF₃(010) with one added YF₃ unit, one Y atom takes one Cl after another", "what_changes": "their number", "here": 2}], "method": {"slab": "The slab was cut from the crystal, at r²SCAN+rVV10's lattice, as a stoichiometric and nonpolar one whose ending the learned potential PET-MAD chose. Both its sides were relaxed in r²SCAN+rVV10 before its lowest atoms were held. One formula unit was then put on top, in the lowest place that the potential found, as a model of a rough surface. For this record DFT relaxed all but the 36 held atoms of the slab's 148 (Y₃₇F₁₁₁), in a periodic cell of 13.02 by 13.46 Å at 71° (1.66 nm²) that is 32.5 Å high.", "dft": "Plane-wave PAW DFT in our DFT code, with a cutoff of 570 eV (around which the plane waves fade out), the Γ point alone, Gaussian smearing of 0.02 eV and a dipole correction. Each gas is one molecule in a box, at the same cutoff. Structures were converged on r²SCAN+rVV10's own forces, to 0.03 eV/Å unless a doubt says otherwise, by our optimiser, in which a learned potential only chooses the next point. Each energy is then a single point with a search for lower electronic states, magnetic ones included. The values in HSE06-D3(BJ), rev-vdW-DF2, RPBE and ωB97M-V are such single points on r²SCAN+rVV10's structures, and not those methods' own minima or saddles. RPBE has no dispersion term, so can put a state that dispersion binds, as it does a large adsorbed molecule, far too high.", "search": "Each changed surface was searched with the potential PET-MAD-S 1.6, learned from r²SCAN without spin, with D3(BJ) added, in 144 to 480 relaxations from random starts, short hot dynamics, ligands placed anew and hops of anions. Only forms in which every ligand is whole and bonded to the reacting atom, and no other metal atom has moved by over 1.6 Å, were counted. Those counts include a deeper search, from new starts and with more moves of anions, for the surface with 2 Cl on its Y atom and 2 F fewer and the surface without its Y atom and 3 F. The vacancy was also searched without the limit on moves, which gained 0.1 eV at most. Molecules' shapes and spins were searched with the learned potential OrbMol-v2. DFT relaxed the lowest one or few of each, and its own lowest is given. A lower form may exist.", "crystal": "The bulk crystal is YF₃ in the space group Pnma, relaxed in r²SCAN+rVV10, with a 4×3×5 mesh of k-points."}, "known_errors": ["This sort missed our check against the temperatures at which chlorosilanes and TiCl₄ begin to etch fluoride powders, which tests only an order. Over 17 cases, the energy of an atom's whole removal from one flat face in r²SCAN+rVV10 put 28 of 38 like pairs (74%) in the measured order, where the mark was 75% and chance gives 50%. Those cases rest on seven slabs, and no other ligand or sort of surface was tested.", "A search with twice the effort and another seed led DFT to a form of one of the changed surfaces over 0.1 eV lower in 11 of 46 repeated cases (by up to 1.33 eV). Those repeats were made without any deeper search. On halides, slabs with 1.5 to 2.1 times the atoms changed 12 cases' energies by 0.076 eV on average (2.1% of their mean size), and by at most 0.22. VASP, on the same structures and where it found the same total moments, changed 26 cases' energies by 0.035 eV on average (1.3% of their mean size), and by at most 0.18. A finer k-mesh changed 24 cases' energies by 0.007 eV on average (0.2% of their mean size), and by at most 0.08.", "With two or more ligands on the atom, one search alone can miss a far lower form. ", "Molecules and crystals passed our check of the changes between like cases, against measured or tabulated enthalpies, which include the vibrations that these energies lack. r²SCAN+rVV10's mean errors, with their shares of the enthalpies' mean size, were 0.17 eV (5%) for 19 sublimations of halides, 0.10 eV (9%) for 13 gaseous dimers and adducts, 0.31 eV (33%) for 9 gas reactions that each exchange two to four F for Cl (half of it from InF₃ alone) and 0.33 eV (35%) for 4 reactions that form gaseous acetylacetonates. In the first two groups its values mostly lie above the enthalpies. On r²SCAN+rVV10's structures the four shares were 4, 8, 50 and 52% in HSE06-D3(BJ); 11, 10, 39 and 46% in rev-vdW-DF2; 43, 42, 41 and 53% in RPBE; 4, 5, 35 and 24% in ωB97M-V.", "Energies are electronic ones, extrapolated to no smearing, with no zero-point, thermal or entropy terms and no spin–orbit coupling. They hold for this slab and coverage, and the slab's size wasn't varied for this case.", "These are differences between minima. No barrier was calculated, nor any decomposition of the ligands, and each gas is the one written molecule, though some would condense or form larger ones."], "values": [{"quantity": "energy to take up the last ligand from its acid", "definition": "[the surface with 1 Cl on its Y atom and 1 F fewer] + HCl → [the surface with 2 Cl on its Y atom and 2 F fewer] + HF", "eV": {"r²SCAN+rVV10": 0.33, "HSE06-D3(BJ)": 0.21, "rev-vdW-DF2": 0.36, "RPBE": 0.52, "ωB97M-V": 0.31}, "agreement": "The 4 methods with dispersion agree on the sign, and span 0.15 eV, or 45% of r²SCAN+rVV10's value. RPBE, without dispersion, has the same sign as r²SCAN+rVV10."}, {"quantity": "energy for the atom to leave with its ligands", "definition": "[the surface with 2 Cl on its Y atom and 2 F fewer] → [the surface without its Y atom and 3 F] + YFCl₂", "eV": {"r²SCAN+rVV10": 3.17, "HSE06-D3(BJ)": 3.08, "rev-vdW-DF2": 2.7, "RPBE": 1.38, "ωB97M-V": 3.12}, "agreement": "The 4 methods with dispersion agree on the sign, and span 0.47 eV, or 15% of r²SCAN+rVV10's value. RPBE, without dispersion, has the same sign as r²SCAN+rVV10."}, {"quantity": "energy for the atom to leave as its plain halide", "definition": "[the starting surface] → [the surface without its Y atom and 3 F] + YF₃", "eV": {"r²SCAN+rVV10": 3.49, "HSE06-D3(BJ)": 3.33, "rev-vdW-DF2": 3.0, "RPBE": 1.92, "ωB97M-V": 3.41}, "agreement": "The 4 methods with dispersion agree on the sign, and span 0.49 eV, or 14% of r²SCAN+rVV10's value. RPBE, without dispersion, has the same sign as r²SCAN+rVV10."}, {"quantity": "energy of the whole removal from this site", "definition": "[the starting surface] + 2 HCl → [the surface without its Y atom and 3 F] + YFCl₂ + 2 HF", "eV": {"r²SCAN+rVV10": 3.53, "HSE06-D3(BJ)": 3.26, "rev-vdW-DF2": 3.17, "RPBE": 2.06, "ωB97M-V": 3.45}, "agreement": "The 4 methods with dispersion agree on the sign, and span 0.36 eV, or 10% of r²SCAN+rVV10's value. RPBE, without dispersion, has the same sign as r²SCAN+rVV10."}, {"quantity": "energy of the whole removal from the bulk crystal", "definition": "[one Y atom's share of the bulk crystal] + 2 HCl → YFCl₂ + 2 HF", "eV": {"r²SCAN+rVV10": 4.86, "HSE06-D3(BJ)": 4.43, "rev-vdW-DF2": 4.29, "RPBE": 2.76, "ωB97M-V": 4.85}, "agreement": "The 4 methods with dispersion agree on the sign, and span 0.57 eV, or 12% of r²SCAN+rVV10's value. RPBE, without dispersion, has the same sign as r²SCAN+rVV10."}, {"quantity": "energy to take up the last ligand from another reagent", "definition": "[the surface with 1 Cl on its Y atom and 1 F fewer] + SiCl₄ → [the surface with 2 Cl on its Y atom and 2 F fewer] + SiFCl₃", "eV": {"r²SCAN+rVV10": -0.21, "HSE06-D3(BJ)": -0.23, "rev-vdW-DF2": -0.12, "RPBE": 0.06, "ωB97M-V": -0.21}, "agreement": "The 4 methods with dispersion agree on the sign, and span 0.11 eV, or 52% of r²SCAN+rVV10's value. RPBE, without dispersion, has the opposite sign to r²SCAN+rVV10."}, {"quantity": "energy of the whole removal from this site by that reagent", "definition": "[the starting surface] + 2 SiCl₄ → [the surface without its Y atom and 3 F] + YFCl₂ + 2 SiFCl₃", "eV": {"r²SCAN+rVV10": 2.45, "HSE06-D3(BJ)": 2.39, "rev-vdW-DF2": 2.21, "RPBE": 1.13, "ωB97M-V": 2.41}, "agreement": "The 4 methods with dispersion agree on the sign, and span 0.24 eV, or 10% of r²SCAN+rVV10's value. RPBE, without dispersion, has the same sign as r²SCAN+rVV10."}], "states": {"about": "All of these are r²SCAN+rVV10's, unless a key names another method. An atom's number is its place in the cell, and a bonded neighbour is any atom within about 1.3 times the sum of the covalent radii. A slab's gap and edges are those of the whole thin slab at its k-points, surface states and underside included, so they aren't the material's own. Where a molecule has no bound empty level, its LUMO is a state of its box. The dipole is the whole cell's, and is positive where its positive end is on top. Numbers differ from state to state. Positions are those of the reacting atom, its ligands and their bonded neighbours, or of the atoms around a vacancy, with the vacuum along +z.", "each": [{"state": "the starting surface", "formula": "Y₃₇F₁₁₁", "bonded_neighbours_Å": {"Y145": "F146 1.98, F148 2.11, F147 2.16, F130 2.22, F131 2.37, F105 2.49"}, "bonds_that_tie_it_to_the_surface_Å": {"Y145": [2.11, 2.16, 2.22, 2.37, 2.49]}, "bader_charges_e": {"Y145": 2.36}, "gap_eV": {"r²SCAN+rVV10": 7.2, "HSE06-D3(BJ)": 8.52}, "band_edges_from_the_vacuum_eV": {"r²SCAN+rVV10": {"highest_filled": -9.33, "lowest_empty": -2.13}, "HSE06-D3(BJ)": {"highest_filled": -10.44, "lowest_empty": -1.92}}, "dipole_e_Å": -0.48, "positions_Å": "F105 6.87 3.29 14.33; F130 4.60 3.50 15.76; F131 5.82 1.09 15.51; Y145 6.50 2.97 16.78; F146 6.09 2.66 18.69; F147 6.69 5.06 16.26; F148 8.32 2.03 16.26"}, {"state": "the surface with 1 Cl on its Y atom and 1 F fewer", "formula": "Y₃₇ClF₁₁₀", "other_starts_relaxed_by_dft_lie_higher_by_eV": [0.29, 0.31, 0.35], "bonded_neighbours_Å": {"Y145": "F147 2.10, F146 2.14, F130 2.22, F131 2.35, F105 2.45, Cl148 2.46"}, "bonds_that_tie_it_to_the_surface_Å": {"Y145": [2.1, 2.14, 2.22, 2.35, 2.45]}, "ligands'_bonds_to_metal_atoms_Å": ["Cl: Cl148–Y145 2.46"], "rise_from_its_starting_place_Å": -0.04, "bader_charges_e": {"Y145": 2.32, "Cl148": -0.74}, "gap_eV": {"r²SCAN+rVV10": 5.55, "HSE06-D3(BJ)": 6.4}, "dipole_e_Å": -0.67}, {"state": "the surface with 2 Cl on its Y atom and 2 F fewer", "formula": "Y₃₇Cl₂F₁₀₉", "other_starts_relaxed_by_dft_lie_higher_by_eV": [0.02, 0.06, 0.08], "bonded_neighbours_Å": {"Y144": "F146 2.10, F145 2.11, F130 2.31, F105 2.49, Cl148 2.46, Cl147 2.75"}, "bonds_that_tie_it_to_the_surface_Å": {"Y144": [2.1, 2.11, 2.31, 2.49]}, "ligands'_bonds_to_metal_atoms_Å": ["Cl: Cl147–Y10 2.84, Cl147–Y32 2.77, Cl147–Y144 2.75", "Cl: Cl148–Y144 2.46"], "rise_from_its_starting_place_Å": 0.08, "bader_charges_e": {"Y144": 2.29, "Cl147": -0.74, "Cl148": -0.73, "sum over the ligands": -1.47}, "gap_eV": {"r²SCAN+rVV10": 5.46, "HSE06-D3(BJ)": 6.37}, "band_edges_from_the_vacuum_eV": {"r²SCAN+rVV10": {"highest_filled": -7.92, "lowest_empty": -2.46}, "HSE06-D3(BJ)": {"highest_filled": -8.55, "lowest_empty": -2.18}}, "dipole_e_Å": -0.73, "positions_Å": "Y10 6.23 -0.90 14.11; Y32 4.50 2.30 14.06; F105 6.95 3.28 14.38; F130 4.87 3.88 15.60; Y144 6.73 3.33 16.85; F145 6.96 5.32 16.20; F146 8.37 2.12 16.32; Cl147 5.58 0.92 16.20; Cl148 6.26 3.37 19.26"}, {"state": "HCl", "formula": "HCl", "bonded_neighbours_Å": {"H1": "Cl2 1.28"}, "bader_charges_e": {"H1": 0.29, "Cl2": -0.29}}, {"state": "HF", "formula": "HF", "bonded_neighbours_Å": {"H1": "F2 0.92"}, "bader_charges_e": {"H1": 0.72, "F2": -0.72}}, {"state": "the surface without its Y atom and 3 F", "formula": "Y₃₆F₁₀₈", "bonded_neighbours_Å": {"F130": "Y32 2.22, Y31 2.22", "F131": "Y10 2.22, Y32 2.22", "F105": "Y28 2.27, Y31 2.39, Y32 2.46", "Y28": "8 F at 2.22 to 2.46", "Y31": "8 F at 2.22 to 2.45"}, "gap_eV": {"r²SCAN+rVV10": 7.86, "HSE06-D3(BJ)": 9.2}, "dipole_e_Å": 0.0, "positions_Å": "Y28 9.03 2.39 14.11; Y31 6.16 5.57 14.11; F105 6.96 3.32 14.15; F130 4.95 4.20 15.37; F131 5.91 1.01 15.37"}, {"state": "YFCl₂", "formula": "YCl₂F", "bonded_neighbours_Å": {"Y1": "F2 1.96, Cl3 2.45, Cl4 2.46"}, "bader_charges_e": {"Y1": 2.22, "F2": -0.74, "Cl3": -0.74, "Cl4": -0.74}, "homo_lumo_gap_eV": {"r²SCAN+rVV10": 4.96, "HSE06-D3(BJ)": 5.59}, "positions_Å": "Y1 8.05 7.50 8.06; F2 8.16 6.62 6.31; Cl3 6.43 6.65 9.70; Cl4 9.56 9.38 8.53"}, {"state": "YF₃", "formula": "YF₃", "bonded_neighbours_Å": {"Y1": "F2 1.99, F4 1.99, F3 1.99"}, "bader_charges_e": {"Y1": 2.32, "F4": -0.77}}, {"state": "SiCl₄", "formula": "SiCl₄", "bonded_neighbours_Å": {"Si1": "Cl3 2.02, Cl2 2.02, Cl5 2.02, Cl4 2.02"}, "bader_charges_e": {"Si1": 3.03, "Cl5": -0.76}}, {"state": "SiFCl₃", "formula": "SiCl₃F", "bonded_neighbours_Å": {"Si1": "F2 1.57, Cl3 2.01, Cl4 2.01, Cl5 2.01"}, "bader_charges_e": {"Si1": 3.14, "F2": -0.86, "Cl5": -0.76}}]}, "run_times": ["r²SCAN+rVV10 relaxation in our DFT code, with the learned potential PET-MAD choosing the steps, 11 runs (144 to 148 atoms): 66 to 259 s each on 16 vCPUs (AMD EPYC, Intel Xeon).", "r²SCAN+rVV10 single point in our DFT code, with a search for lower electronic states, 11 runs (144 to 148 atoms): 148 to 533 s each on 16 vCPUs (AMD EPYC, AMD EPYC 9755, Intel Xeon, Intel Xeon 6975P-C).", "search for low forms with the learned potential PET-MAD and D3(BJ), 8 runs (144 to 148 atoms): 2,554 to 6,171 s each on 16 vCPUs (AMD EPYC, Intel Xeon).", "rev-vdW-DF2 single point in our DFT code, with a search for lower electronic states, 5 runs (144 to 148 atoms): 72 to 269 s each on 16 vCPUs (AMD EPYC, Intel Xeon).", "RPBE single point in our DFT code, with a search for lower electronic states, 5 runs (144 to 148 atoms): 53 to 310 s each on 16 vCPUs (AMD EPYC, Intel Xeon, Intel Xeon 6975P-C).", "HSE06-D3(BJ) single point in our DFT code, with a search for lower electronic states, 4 runs (144 to 148 atoms): 21 to 25 s each on one H100.", "ωB97M-V single point in our DFT code, with a search for lower electronic states, 5 runs (144 to 148 atoms): 54 to 89 s each on one H100.", "HSE06-D3(BJ) single point in our DFT code, with a search for lower electronic states (148 atoms): 1,270 s on 16 vCPUs (AMD EPYC 9755).", "a run of our DFT code that needed more memory (148 atoms): 3,372 s on 16 vCPUs (Intel Xeon 6975P-C).", "search for a molecule's low forms with the learned potential OrbMol-v2, 6 runs (2 to 5 atoms): 9 to 18 s each on 8 vCPUs (AMD EPYC, Intel Xeon).", "r²SCAN+rVV10 relaxation of a molecule in our DFT code, with the learned potential OrbMol-v2 choosing the steps, 6 runs (2 to 5 atoms): 12 to 28 s each on 16 vCPUs (AMD EPYC).", "r²SCAN+rVV10 single point of a molecule in our DFT code, with a search for lower electronic states, 6 runs (2 to 5 atoms): 31 to 54 s each on 8 vCPUs (AMD EPYC).", "rev-vdW-DF2 single point of a molecule in our DFT code, with a search for lower electronic states, 6 runs (2 to 5 atoms): 18 to 36 s each on 8 vCPUs (AMD EPYC).", "RPBE single point of a molecule in our DFT code, with a search for lower electronic states, 6 runs (2 to 5 atoms): 9 to 17 s each on 8 vCPUs (AMD EPYC).", "HSE06-D3(BJ) single point of a molecule in our DFT code, with a search for lower electronic states, 6 runs (2 to 5 atoms): 17 to 33 s each on 8 vCPUs (AMD EPYC).", "ωB97M-V single point of a molecule in our DFT code, with a search for lower electronic states, 6 runs (2 to 5 atoms): 60 to 103 s each on 8 vCPUs (AMD EPYC).", "r²SCAN+rVV10 single point of the bulk crystal in our DFT code, with a search for lower electronic states (16 atoms): 11 s on 16 vCPUs (AMD EPYC).", "rev-vdW-DF2 single point of the bulk crystal in our DFT code, with a search for lower electronic states (16 atoms): 7 s on 16 vCPUs (AMD EPYC).", "RPBE single point of the bulk crystal in our DFT code, with a search for lower electronic states (16 atoms): 6 s on 16 vCPUs (AMD EPYC).", "HSE06-D3(BJ) single point of the bulk crystal in our DFT code, with a search for lower electronic states (16 atoms): 19 s on one H100.", "ωB97M-V single point of the bulk crystal in our DFT code, with a search for lower electronic states (16 atoms): 21 s on one H100."]}